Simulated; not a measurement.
{"formula": "RbMnF3", "space_group": "Pm-3m", "property": "the electronic and static permittivities, Born charges and optical vibrations at Γ", "method": {"name": "the dielectric response, starting from the crystal as relaxed in LDA", "program": "our DFT code", "run_in": "LDA", "as_run": ["Our DFT code calculated the response to a field and the vibrations at Γ by perturbation theory in LDA, for the relaxed crystal, in its magnetic order."], "by_quantity": ["birefringence: LDA, of the electrons alone, at long wavelengths; in size", "refractive index: LDA, of the electrons alone, at long wavelengths"], "in_general": "Perturbation theory gives the electronic permittivity and, except in most magnets, the Born charges. Where it can't take the ground state's functional, another stands in. Harmonic vibrations give the ions' part. Against measurements, r²SCAN's electronic permittivity was typically 5% off (HSE06's 2%), at worst 31% high or 66% low, and the top frequency 3%. Across 120 crystals, r²SCAN's static permittivity was typically 4% off below 20, and 21% above. Our DFT code gives the electrons' response and force constants. A repeat uses VASP. Our own scripts take slopes where runs give only forces or Berry phases, impose symmetry and sum rules, find the modes, and apply Gonze and Lee's formulas."}, "notes": ["Our DFT code calculated the response to a field and the vibrations at Γ by perturbation theory in LDA, for the relaxed crystal, in its magnetic order."], "values": {"electronic_permittivity": 3.02, "static_permittivity": 9.3, "refractive_index": 1.739, "birefringence": 0, "lowest_optical_vibration_at_Γ_in_cm⁻¹": 112, "highest_vibration_at_Γ_without_the_longitudinal_shift_in_cm⁻¹": 401, "highest_vibration_at_Γ_with_the_longitudinal_shift_in_cm⁻¹": 477}, "structure": {"cell": {"a": 4.123}, "sites": [["Rb", "1a", 0, 0, 0], ["Mn", "1b", 0.5, 0.5, 0.5], ["F", "3c", 0, 0.5, 0.5]], "relaxed_in": "LDA", "starting_structure": "a calculated one from the Materials Project"}, "notes_on_the_results": {"notes": ["Electronic permittivity ε∞, with the ions held: 3.02. Well below the gap and above the vibrations, the mean gives a refractive index of 1.739.", "Born charges in e, as means over directions: Rb +1.28, Mn +2.48, F −1.25 (principal values −1.91, −0.92 and −0.92).", "Static permittivity, with the ions free and the cell held: 9.31. Of the 6.29 that the ions add to the mean, 3.62 comes from the vibration at 176 cm⁻¹ (kinetic energy 66% F and 34% Mn), 1.69 from that at 112 cm⁻¹ (57% Rb, 23% Mn and 20% F) and 0.97 from that at 401 cm⁻¹ (85% F and 15% Mn). The polar vibrations' mean frequency, weighted by what each adds and taken over inverse squares, is 156 cm⁻¹.", "Optical vibrations at Γ, without the longitudinal shift, in cm⁻¹: 112* (×3), 139 (×3), 176* (×3), 401* (×3). Those marked * are infrared-active. The lowest one's kinetic energy is 57% Rb, 23% Mn and 20% F, and the highest one's 85% F and 15% Mn. With the field that a long polar wave brings, the highest frequency in any direction is 477 cm⁻¹, and that vibration's kinetic energy is 76% F and 23% Mn."]}, "run_times": {"this_calculation": ["Our DFT code, LDA DFPT Γ-point phonons, permittivity and Born charges with their ground state (10 atoms, 5×5×5 k-mesh, 6×6×6 k-mesh for the field's response in a reduced basis, spin-polarised): 47 s on 16 vCPUs (AMD EPYC)."]}}